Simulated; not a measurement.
{"formula": "Fe3AlGe", "space_group": "R-3m", "property": "orbital make-up of the electronic states", "method": {"name": "r²SCAN, with Löwdin's projections of the states", "program": "our DFT code", "known_error": "In our tests on 61 crystals, our DFT code and VASP agreed within 0.05 eV on a centre and 1 point on a share nine times in ten, but another choice of orbitals often changes a share by 10 to 60% of itself, and typically moves a centre by 0.1 eV, or by 0.3 for an early metal's d and 0.7 for a metal's p."}, "notes": ["Our DFT code projects the states on free atoms' orbitals, made orthogonal by Löwdin's method, and our own script averages over energy, so counts and shares are approximate.", "A shell's centre is the mean energy of the middle 80% of its filled states, over all its element's atoms, and its marks are the means around their 10% and 90% points. Its count includes its share of the bonds, so a formally empty shell has one too.", "Energies are from the Fermi level, and states are counted down to −12 eV, or −17 for Al 3p, Ge 4s and Ge 4p. A shell may have gaps between its marks, so its centre is a mean and needn't be a level. Weight in a distant band can pull a mark far out, and the centre too.", "Densities of states are of both spins, and are converged to about 5%, except beside narrow peaks and in dips. Those at the Fermi level are averaged over about 0.1 eV, so beside a steep edge they take in its tail.", "The rest of the states lies in shells that aren't named, such as most elements' outer s, or in no orbital, as between the atoms. Most metals' empty p shells aren't projected on, so their neighbours' counts and shares take in part of that weight.", "The remaining notes are on the crystal's structure and ground state.", "r²SCAN puts the magnetic metals Cr, Fe and Co too low in energy beside many of their compounds, so one that has been made can seem unstable, most of all where that element is among its competing phases.", "r²SCAN can give a metal moments that are too large, or that the real one lacks, and can choose the wrong order."], "values": {"filled_shells": {"Fe 3d": {"electrons_per_atom": 6.8, "centre_eV": -2.6, "lower_mark_eV": -4.6, "upper_mark_eV": -0.8}, "Al 3p": {"electrons_per_atom": 2.3, "centre_eV": -3.46, "lower_mark_eV": -7.4, "upper_mark_eV": -1.0}, "Ge 4s": {"electrons_per_atom": 1.5, "centre_eV": -8.95, "lower_mark_eV": -11.3, "upper_mark_eV": -3.9}, "Ge 4p": {"electrons_per_atom": 2.9, "centre_eV": -3.72, "lower_mark_eV": -7.5, "upper_mark_eV": -0.9}}, "states_at_the_fermi_level_per_eV_per_atom": 0.3, "mean_states_per_eV_per_atom_in_ranges_from_the_fermi_level": {"−1.5 to 0 eV": 0.79, "−0.3 to 0 eV": 0.47, "0 to 0.3 eV": 0.35, "0 to 1.5 eV": 0.62}, "shares_at_the_fermi_level_percent": {"Fe 3d": 70, "Al 3p": 12, "Ge 4p": 9, "Ge 4s": 1, "the rest": 7}, "states_at_the_fermi_level_per_eV_per_atom_of_its_element": {"Fe 3d": 0.35, "Al 3p": 0.17, "Ge 4s": 0.021, "Ge 4p": 0.14}}, "structure": {"cell": {"a": 5.037, "c": 18.687}, "sites": [["Fe", "18h", 0.1659, 0.8341, 0.4417], ["Al", "6c", 0, 0, 0.1086], ["Ge", "6c", 0, 0, 0.3317]], "relaxed_in": "r²SCAN", "starting_structure": "a calculated one from the Alexandria database"}, "ground_state": {"method": "r²SCAN", "program": "our DFT code", "energy_above_hull_meV_per_atom": 86, "magnetic_order": "antiferromagnetic"}, "notes_on_the_results": {"notes": ["Within 1.5 eV of the Fermi level the density of states, per eV and atom and averaged over about 0.1 eV, is highest (1.11) at −1.35 eV. Within 1.5 eV of the Fermi level it is lowest (0.26) at +0.05 eV."]}, "run_times": {"this_property": ["Our DFT code, r²SCAN single point with density of states (20 atoms, 8×8×8 k-mesh, 15×15×15 k-mesh for the density of states, spin-polarised): 1.9 min on 16 vCPUs (AMD EPYC)."]}}